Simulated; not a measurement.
{"fragment": "cyclo[CH(SiH2)CHCHCHCH]", "formula": "SiC5H7", "face": "Mo₅Si₃(110)", "about": "Part of a network of reactions for the thermal atomic layer deposition of Mo5Si3 on itself. The slab was cut from the crystal at rev-vdW-DF2's lattice (a = 9.661, c = 4.905 Å), and is 6.8 Å thick, with its lowest 39% of atoms held and Si outermost. In rev-vdW-DF2 it had the lowest surface energy of 18 endings of 3 low-index faces that aren't polar, each in its smallest cell, at chemical potentials midway between those of the film's equilibria with its two neighbouring solids. In rev-vdW-DF2's tests of this slab with Cl, CO and an adatom, a finer k-mesh than the energies' moved an energy of adsorption by up to 0.01 eV (0.7%), a wider cell (where the site was the same) by 0.010 eV (0.5%), and more held layers by 0.11 eV (5.8%), where the percentages are of those energies' mean size.", "method": "Plane-wave PAW DFT. rev-vdW-DF2 made the structures and vibrations, from starts that learned potentials proposed, and r²SCAN+rVV10, optB88-vdW and RPBE are single points on those structures. optB88-vdW is close kin to rev-vdW-DF2, so their agreement shows little, and RPBE has no dispersion, so it binds large fragments too weakly. A star marks what is adsorbed. Each fragment is alone in its cell on a clean face, where a film that grows is crowded and rough. Energies are electronic, with no zero-point energy unless they say so. The slab is Mo30Si24, with its lowest 21 atoms held, in a cell of 1.01 nm² by 25 Å, with a dipole correction. Its k-mesh is 2×2 shifted for structures and 3×3 for energies, which are extrapolated from a Gaussian smearing of 0.2 eV. Each energy had a search for lower electronic states. rev-vdW-DF2's also tested for a magnet, and the other methods have spin only where it found one. Free molecules and solids were relaxed in rev-vdW-DF2 too, in cells and meshes of their own, and each method has one cutoff for them and the slab. Atoms count as bonded within 1.22 times the sum of their covalent radii plus 0.1 Å, and hollows of different stacking aren't told apart. Wavenumbers are with the slab held still, so by the reduced mass the stretch of a bond to one of its atoms is too low, by up to about half where that atom is much the lighter.", "search": "The learned potential PET-MAD relaxed 112 starts, which were made by docking it at random sites. It then tried 96 changes to the lowest. Another learned potential relaxed 144 more starts. DFT relaxed 5 of the proposed structures.", "known_errors": ["Against 9 binding energies of H, O and small molecules on Ru, Rh and Ir, derived from measurements, the mean absolute error was 0.33 eV (29% of the mean size) in rev-vdW-DF2, 0.49 (43%) in r²SCAN+rVV10, 0.33 (29%) in optB88-vdW and 0.29 (25%) in RPBE. In rev-vdW-DF2, all of them were too strong. RPBE's error is mostly that of NH₃ and two alkanes, which it binds too weakly or not at all. In rev-vdW-DF2, 7 differences between them of over 0.2 eV (0.61 on average) were 25% off, and 100% had the right sign. So rev-vdW-DF2 missed our pass mark (0.2 eV and 25%, with differences under 50% off and 85% right in sign). Trends between faces are barely tested. No measured case had a halogen, a precursor or a large ligand, or was on Mo or a compound.", "A random 75 early fragments were searched again, about three times as hard and from another seed. In rev-vdW-DF2 that found a state over 0.1 eV lower (3% of a mean formation energy) in 6 of them, by at most 0.8 eV. The larger ones among them had had about 50 to 65 starts on PET-MAD, where later ones have 112."], "first_starts_that_became_something_else_on_PET-MAD": {"cyclo[CH(SiH)CHCHCHCH]* + H*": 9, "[CH]1[CH][CH]2[SiH2][CH]2[CH]1*": 6, "cyclo[CCHCH(SiH)CHCH]* + 2 H*": 1, "[CH]1[CH][C]2[SiH2][CH]2[CH]1* + H*": 1, "others": 2}, "formation_energy_eV": {"reaction": "SiH4(g) + 5 CH4(g) → cyclo[CH(SiH2)CHCHCHCH]* + 8.5 H2(g)", "rev-vdW-DF2": 3.89, "r²SCAN+rVV10": 4.54, "optB88-vdW": 3.94, "RPBE": 5.83, "range": "1.94 eV, 43% of their mean size (0.65 eV without RPBE)", "signs": "agree"}, "in_rev-vdW-DF2": {"bonded": "Si to 2 Mo; H to 1 Mo; C to 1 Si (×2)", "bonds_to_the_slab_Å": {"Si1–Mo(s)": [2.45, 2.79], "H3–Mo(s)": [1.93], "C10–Si(s)": [1.97], "C12–Si(s)": [1.95]}, "own_bonds_Å": {"Si1–H2": 1.5, "Si1–H3": 1.64, "Si1–C4": 1.95, "C4–C6": 1.5, "C6–C8": 1.34, "C8–C10": 1.49, "C4–C12": 1.57, "C10–C12": 1.56}, "bader_charge_e": -1.23, "bader_charges_e": {"Si1": 1.69, "C4": -0.58, "C6": -0.05, "C8": -0.05, "C10": -0.55, "C12": -0.57}, "work_function_eV": {"clean": 4.92, "with_it": 4.34}, "d_band_centre_of_the_bonded_atoms_when_clean_eV": -0.32, "largest_move_of_a_slab_atom_Å": 0.22, "poses_and_their_eV_above_it_on_the_structures_mesh": [["Si to 2 Mo; H to 1 Mo; C to 1 Si (×2)", 0.0], ["Si to 2 Mo; H to 1 Mo; C to 1 Si (×2)", 0.2], ["Si to 2 Mo; H to 1 Mo; C to 1 Si (×3); C to 1 Mo", 0.22], ["Si to 2 Mo and 1 Si; H to 1 Mo; C to 1 Si (×2)", 0.36], ["Si to 2 Mo and 1 Si; H to 1 Mo; C to 1 Si (×2)", 0.52]], "structure_Å": "Si1 0.00 0.00 1.26; H2 -0.99 0.75 2.11; H3 -0.84 -1.39 1.10; C4 1.58 -0.29 2.36; H5 1.24 0.05 3.36; C6 2.07 -1.71 2.44; H7 1.41 -2.55 2.66; C8 3.40 -1.81 2.25; H9 3.96 -2.75 2.29; C10 4.04 -0.51 1.93; H11 4.87 -0.24 2.61; C12 2.86 0.51 1.93; H13 3.05 1.35 2.62; Mo(s) 0.60 0.57 -1.05; Mo(s) -1.15 -1.49 -0.80; Si(s) 4.75 -0.51 0.09; Si(s) 2.89 1.18 0.11"}, "run_times": ["a search for a fragment's poses with the learned potential PET-MAD (67 atoms): 546 s on 16 vCPUs (AMD EPYC).", "relaxations with a learned potential, and not DFT (67 atoms): 16 s on one shared H100.", "rev-vdW-DF2 relaxation of a slab, 6 runs (54 to 67 atoms): 20 to 123 s each on 16 vCPUs (AMD EPYC).", "rev-vdW-DF2 single point on a slab, with a search for lower electronic states, 3 runs (54 to 67 atoms): 17 to 288 s each on 16 vCPUs (AMD EPYC, Intel Xeon).", "r²SCAN+rVV10 single point on a slab, with a search for lower electronic states, 2 runs (54 to 67 atoms): 51 to 96 s each on 16 vCPUs (AMD EPYC).", "optB88-vdW single point on a slab, with a search for lower electronic states, 2 runs (54 to 67 atoms): 41 to 71 s each on 16 vCPUs (Intel Xeon).", "RPBE single point on a slab, with a search for lower electronic states, 2 runs (54 to 67 atoms): 22 to 41 s each on 16 vCPUs (AMD EPYC, Intel Xeon).", "rev-vdW-DF2 force constants of an adsorbate by finite differences in the DFT code, 3 runs (67 atoms): 209 to 344 s each on 16 vCPUs (AMD EPYC, Intel Xeon)."]}